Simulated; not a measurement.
{"formula": "C5H11ClN4O", "space_group": "P2_1", "property": "effective masses", "method": {"name": "r²SCAN+rVV10 without spin–orbit coupling or phonons, as the bare bands' conductivity masses, averaged over each edge's carriers at 300 K", "program": "The DFT code and BoltzTraP2 26.3.1"}, "notes": ["A carrier's mass is the harmonic mean over directions.", "The distance to the next band is the least at one k-point, among the states within 0.1 eV of the edge.", "A density-of-states mass gives the effective density of states at 300 K, and can lie under the conductivity mass where a band isn't parabolic.", "Values are capped at 50 mₑ. A heavier mass is only rough, and the interpolation's noise can make it far too light.", "Coordinates of k are in the reciprocal axes of the conventional cell.", "The remaining notes are on the crystal's structure and ground state.", "In a crystal of molecules, the gap in r²SCAN+rVV10 was typically 35 to 45% narrower than by G₀W₀ in our tests."], "values": {"electron_mass_mₑ": 3.2, "electron_masses_by_direction_mₑ": {"along a": 1.1, "along b": 24, "normal to the ab plane": "over 50"}, "electron_density_of_states_mass_mₑ": 7.7, "effective_density_of_conduction_states_at_300_K_per_cm3": 5.4e+20, "conduction_bottom_at": "zone-boundary point k = (0.5, 0, −0.5)", "distance_to_the_next_conduction_band_eV": 0.0, "hole_mass_mₑ": 13, "hole_masses_by_direction_mₑ": {"along b": 12, "at 3° from [101]": 13, "at 17° from [10−1]": 14}, "hole_density_of_states_mass_mₑ": 8.2, "effective_density_of_valence_states_at_300_K_per_cm3": 5.9e+20, "valence_top_at": "Γ", "distance_to_the_next_valence_band_eV": 0.0}, "structure": {"cell": {"a": 5.097, "b": 10.396, "c": 7.301, "beta": 94.87}, "sites": [["C", "2a", 0.0583, 0, 0.4636], ["C", "2a", 0.053, 0.6351, 0.5569], ["C", "2a", 0.0702, 0.5315, 0.8598], ["C", "2a", 0.0742, 0.4321, 0.7059], ["C", "2a", 0.1735, 0.0202, 0.0368], ["H", "2a", -0.005, 0.4566, 0.4083], ["H", "2a", 0.0294, 0.8446, 0.261], ["H", "2a", 0.0759, 0.2073, 0.5106], ["H", "2a", 0.0865, 0.2166, 0.2087], ["H", "2a", 0.1774, 0.9244, 0.9755], ["H", "2a", 0.2431, 0.7126, 0.7958], ["H", "2a", 0.243, 0.5262, 0.9578], ["H", "2a", 0.2505, 0.6413, 0.5111], ["H", "2a", 0.2775, 0.4089, 0.6819], ["H", "2a", 0.3497, 0.0311, 0.1316], ["H", "2a", 0.416, 0.9467, 0.5525], ["O", "2a", 0.3362, 0.0049, 0.4582], ["N", "2a", 0.0729, 0.66, 0.7609], ["N", "2a", 0.1622, 0.1183, 0.8903], ["N", "2a", 0.3728, 0.1585, 0.8453], ["N", "2a", 0.4478, 0.7053, 0.2084], ["Cl", "2a", 0.4214, 0.3359, 0.2217]], "relaxed_in": "r²SCAN+rVV10", "starting_structure": "a measured one from the Crystallography Open Database"}, "ground_state": {"method": "r²SCAN+rVV10", "program": "dft", "energy_above_hull_meV_per_atom": 266, "magnetic_order": "none"}, "notes_on_the_results": {"notes": ["Electrons, whose edge lies at the zone-boundary point k = (0.5, 0, −0.5): 1.11 mₑ along a, 23.8 along b and 400 normal to the ab plane, with a harmonic mean of 3.18. Their density-of-states mass, with all bands and valleys, is 7.71 mₑ. At the edge's own wavevector, the next band lies 0.06 eV higher. Among the states within 0.1 eV of the edge, that vertical distance falls to zero."], "on_the_method": {"known_error": "We have no test on crystals of molecules or on bands as narrow as its electrons' and holes', whose masses depend strongly on the functional, and whose real carriers often hop as small polarons."}}, "run_times": {"this_property": ["r²SCAN+rVV10 single point with band energies, 5 runs (44 atoms, 36 k-points): from 12 s (bands at 52 k-points) to 35 s (bands at 320 k-points) on 16 vCPUs (AMD EPYC), summing to 2.2 min.", "BoltzTraP2, band interpolation and Boltzmann transport (44 atoms, 6 bands, 513 irreducible k-points): 4 s on 4 vCPUs (Intel Xeon).", "Together these used 36 vCPU-minutes."]}}